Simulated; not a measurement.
{"formula": "Zr3GaAl3", "space_group": "C2/m", "property": "electric field gradients and quadrupole couplings", "method": {"name": "r²SCAN", "program": "dft", "known_error": "In our tests on 74 crystals, 83 quadrupole couplings of various elements lay typically 10% from the measured ones, and within 25% four times in five, though small ones can be far off."}, "notes": ["The gradients are for atoms at rest. Vzz is the tensor's principal value of largest size. A coupling is the size of eQVzz/h, for the isotope's tabulated quadrupole moment Q (Stone, IAEA, INDC(NDS)-0833, 2021). A site's number counts its element's sites in the structure's order."], "caution": "Some of these results are doubtful; see the notes after them.", "structure": {"cell": {"a": 10.335, "b": 3.961, "c": 13.756, "beta": 108.29}, "sites": [["Zr", "4i", 0.0098, 0, 0.3737], ["Zr", "4i", 0.1113, 0, 0.9246], ["Zr", "4i", 0.2381, 0, 0.229], ["Ga", "4i", 0.2757, 0, 0.625], ["Al", "4i", 0.3652, 0, 0.4599], ["Al", "4i", 0.3888, 0, 0.9247], ["Al", "4i", 0.4898, 0, 0.7771]], "relaxed_in": "r²SCAN", "starting_structure": "a calculated one from the Alexandria database"}, "values": {"sites": {"Zr1": {"Vzz_1e21_V_per_m2": -4.92, "asymmetry": 0.33, "isotope": "91Zr", "quadrupole_coupling_size_MHz": 21.0, "highest_NQR_line_MHz": 6.16}, "Zr2": {"Vzz_1e21_V_per_m2": -2.96, "asymmetry": 0.03, "isotope": "91Zr", "quadrupole_coupling_size_MHz": 12.6, "highest_NQR_line_MHz": 3.77}, "Zr3": {"Vzz_1e21_V_per_m2": -4.49, "asymmetry": 0.04, "isotope": "91Zr", "quadrupole_coupling_size_MHz": 19.1, "highest_NQR_line_MHz": 5.73}, "Ga": {"Vzz_1e21_V_per_m2": 5.68, "asymmetry": 0.04, "isotope": "69Ga", "quadrupole_coupling_size_MHz": 23.5, "highest_NQR_line_MHz": 11.7}, "Al1": {"Vzz_1e21_V_per_m2": 1.58, "asymmetry": 0.45, "Vzz_axis": "at 67° to its shortest bond (to Ga)", "isotope": "27Al", "quadrupole_coupling_size_MHz": 5.62, "highest_NQR_line_MHz": 1.63}, "Al2": {"Vzz_1e21_V_per_m2": -0.5, "asymmetry": 0.68, "Vzz_axis": "along a", "isotope": "27Al", "quadrupole_coupling_size_MHz": 1.79, "highest_NQR_line_MHz": 0.498}, "Al3": {"Vzz_1e21_V_per_m2": 0.83, "asymmetry": 0.05, "Vzz_axis": "at 15° to its shortest bond (to Ga)", "isotope": "27Al", "quadrupole_coupling_size_MHz": 2.93, "highest_NQR_line_MHz": 0.879}}}, "ground_state": {"method": "r²SCAN", "program": "dft", "energy_above_hull_meV_per_atom": 72, "magnetic_order": "none"}, "notes_on_the_results": {"notes": ["By Löwdin's projections, Al1's p orbital along the axis of Vzz holds 0.70 electrons, and the two across it 0.78 each on average; Al2's p orbital along the axis of Vzz holds 0.88 electrons, and the two across it 0.83 each on average; Al3's p orbital along the axis of Vzz holds 0.76 electrons, and the two across it 0.86 each on average. These counts move charge from anions to cations, so they compare only between sites with like neighbours, and to about 0.03 electron. In our tests an imbalance of under 0.2 electron followed the gradient poorly.", "At Zr1, Zr2, Zr3 and Ga, a coarser mesh of k-points may change the gradient by up to a quarter, or by 0.04 × 10²¹ V/m² where it is small."]}, "run_times": {"this_property": ["r²SCAN single point with electric field gradients, 2 runs (14 atoms): 11 s (400 k-points) and 24 s (800 k-points) on 16 vCPUs (AMD EPYC).", "r²SCAN single point (14 atoms, 400 k-points): 16 s on 16 vCPUs (AMD EPYC).", "Together these used 14 vCPU-minutes."]}}